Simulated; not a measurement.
{"title": "Dissociative adsorption, on a free monolayer of h-BN: H₂S dissociates at a bond to H", "sort": "dissociative adsorption", "process": "Steps of this sort occur in chemical vapour and atomic layer deposition. These molecules and this surface are one of many combinations that were calculated for comparison, and need not be a working process.", "equation": "H₂S → SH* + H*", "notation": "A star marks what is bound to the surface.", "surface": "a free monolayer of h-BN", "molecules": ["H₂S, hydrogen sulfide"], "series": [{"series": "on several surfaces: H₂S dissociates at a bond to H", "what_changes": "the surface", "here": "a free monolayer of h-BN"}, {"series": "on a free monolayer of h-BN: HY dissociates at a bond to H", "what_changes": "the molecule HY", "here": "H₂S"}], "method": {"slab": "The sheet has the bulk crystal's lattice, and one atom is held so that it can't drift. The cell has r²SCAN+rVV10's own lattice constants. For this record DFT relaxed all but the 1 held atoms of the slab's 50 (B₂₅N₂₅), in a periodic cell of 12.50 by 12.50 Å at 120° (1.35 nm²) that is 17.5 Å high. Any DFT that went into making the slab beforehand, as for its lattice constants, was done in our DFT code, another plane-wave PAW code.", "dft": "Plane-wave PAW DFT in VASP 6.6.1, with a cutoff of 500 eV, the Γ point alone, Gaussian smearing of 0.01 eV and a dipole correction. Each gas is one molecule in a box, at the same cutoff. The PAW datasets are VASP's B_GW, H_GW, N_GW_new and S_h, whose projectors are applied in real space on slabs. Structures were converged on r²SCAN+rVV10's own forces, to 0.03 eV/Å unless a doubt says otherwise, by our optimiser, in which a learned potential only chooses the next point. Each energy is then a single point from a fresh start, with its total moment held at a whole number. Where a closed shell on a slab had orbitals that polarise easily, or a narrow gap, a start with opposed moments was tried too, and a triplet if that won, if the gap was narrow or, in r²SCAN+rVV10, if one atom had filled and empty levels close together. A molecule with a small gap was tried at other total moments. Other methods began from r²SCAN+rVV10's moments, and on a slab kept an open shell's total. The lowest state is given, and that search can miss a lower one. The values in HSE06-D3(BJ), rev-vdW-DF2 and RPBE are such single points on r²SCAN+rVV10's structures, and not those methods' own minima or saddles. RPBE has no dispersion term, so can put a state that dispersion binds, as it does a large adsorbed molecule, far too high. Short launches in RPBE start each run, seed its spins, and print the charges of r²SCAN+rVV10's orbitals, which they then hold still. Their energies and forces, of which VASP can warn, aren't used.", "search": "Paths were searched with the potential PET-MAD (PET-MAD-S 1.6, learned from r²SCAN without spin), with D3(BJ) added. From 3 choices of reacting atoms it relaxed 190 poses with the bonds half made, tried to climb from 6 of them to saddles, and drove the bonds from 20 other starts, and found 26 paths, repeats included. The choices were of these sorts: with the molecule's H brought to an N atom bonded to three B, and its S to a B atom bonded to three N, across the bond between those; with the molecule's H brought to an N atom bonded to three B, and its S to a B atom bonded to three N. A second learned potential made 123 further searches for saddles and relaxed 200 poses of the adsorbed gas. 4 of the lowest paths were then tried in DFT. The record gives one that runs downhill from the gas if there is one, and otherwise the lowest, preferring those without side reactions. Each saddle has a negative curvature in DFT, and was followed down on both sides. A lower path, or another reaction altogether, may exist. Any barrier between the gas and the path's start wasn't searched for in DFT.", "zero_point_terms": "They are harmonic, from the vibrations of 8 atoms at and around the reacting bonds, with all the others held. Each is for r²SCAN+rVV10's own states, and needn't suit a method whose value is between others. DFT's are from central differences of 0.03 Å, which soften the turning of an X–H, so that a free H₂'s or HF's reads up to about 200i cm⁻¹. "}, "known_errors": ["This sort of step missed our check against measurements. Against 2 measured activation energies of water's and methanol's sticking on Si(001), with zero-point terms added, r²SCAN+rVV10 was off by 0.45 eV on average (123% of their mean size), and too low in each. On the same structures the error was 0.27 eV (74%) in HSE06-D3(BJ), 0.33 eV (92%) in rev-vdW-DF2, 0.15 eV (40%) in RPBE. An apparent activation energy of sticking is only a rough measure of the saddle's energy from the gas. No precursor was checked. These checks, and any counts of repeated searches, are from calculations in our DFT code, another code. On our DFT code's structures for 81 cases, VASP's barriers and energies differed from that code's by a mean 0.016 eV in r²SCAN+rVV10 (1.4% of their mean size), by 0.009 eV or less in HSE06-D3(BJ) and RPBE (under 1%), and by 0.031 eV in rev-vdW-DF2 (3%). In the 38 quickest of 64 cases that were repeated whole, r²SCAN+rVV10's values differed by a median 0.013 eV (1%). But three of those searches ended with another path or site, and had values up to fourfold, or 1.5 eV, apart.", "In 97 random steps of this kind, searched with one potential, a second search with twice the tries found a path more than 0.1 eV lower, or one with no barrier, in 16, where barriers averaged 0.9 eV. Three slower ones hadn't ended, and neither search can find a mechanism that wasn't among its routes.", "In our DFT code, a finer k-mesh moved barriers and reaction energies by under 0.01 eV on average (under 1%), and by 0.17 eV at most.", "Energies are electronic ones, extrapolated to no smearing, with no zero-point, thermal or entropy terms and no spin–orbit coupling. They hold for this slab and coverage, and the slab's size wasn't varied for this case."], "reacting_bonds": {"site_and_mechanism": "with the molecule's H brought to an N atom bonded to three B, and its S to a B atom bonded to three N, across the bond between those", "bonds_to_form": ["H52–N27", "S51–B7"], "bonds_to_break": ["H52–S51"], "bonds_free_to_break_or_stay": ["N27–B7"]}, "outcome": "One saddle was found on the path.", "values": [{"quantity": "barrier", "definition": "The energy of the saddle less that of the path's start.", "eV": {"r²SCAN+rVV10": 1.67, "HSE06-D3(BJ)": 1.7, "rev-vdW-DF2": 1.58, "RPBE": 1.77}, "agreement": "The slab's 3 methods with dispersion span 0.12 eV, or 7% of r²SCAN+rVV10's value.", "zero_point_term_to_add_eV": {"r²SCAN+rVV10": 0.0}}, {"quantity": "saddle's energy from the gas", "definition": "The energy of the saddle less that of the reactants apart. It's negative where the saddle lies below the gas's level.", "eV": {"r²SCAN+rVV10": 1.5, "HSE06-D3(BJ)": 1.52, "rev-vdW-DF2": 1.42, "RPBE": 1.86}, "agreement": "The slab's 3 methods with dispersion agree on the sign, and span 0.10 eV, or 7% of r²SCAN+rVV10's value. RPBE, without dispersion, has the same sign as r²SCAN+rVV10.", "zero_point_term_to_add_eV": {"r²SCAN+rVV10": 0.02}}, {"quantity": "reverse barrier", "definition": "The energy of the saddle less that of the path's end.", "eV": {"r²SCAN+rVV10": 0.1, "HSE06-D3(BJ)": 0.15, "rev-vdW-DF2": 0.11, "RPBE": 0.13}, "agreement": "The slab's 3 methods with dispersion span 0.05 eV.", "zero_point_term_to_add_eV": {"r²SCAN+rVV10": -0.11}}, {"quantity": "largest rise", "definition": "Each method's own largest rise from one state to a later one, between the reactants and the products, among the states that it calculated. In r²SCAN+rVV10 it's from the path's start to the saddle.", "eV": {"r²SCAN+rVV10": 1.67, "HSE06-D3(BJ)": 1.7, "rev-vdW-DF2": 1.58, "RPBE": 1.86}, "agreement": "The slab's 3 methods with dispersion span 0.12 eV, or 7% of r²SCAN+rVV10's value.", "zero_point_term_to_add_eV": {"r²SCAN+rVV10": 0.0}}, {"quantity": "adsorption energy", "definition": "The energy of the path's start less that of the reactants apart. It's negative where the gas binds, before it reacts. Only places near the reacting sites were searched.", "eV": {"r²SCAN+rVV10": -0.16, "HSE06-D3(BJ)": -0.18, "rev-vdW-DF2": -0.16, "RPBE": 0.09}, "agreement": "The slab's 3 methods with dispersion agree on the sign, and span 0.02 eV, or 12% of r²SCAN+rVV10's value. RPBE, without dispersion, has the opposite sign to r²SCAN+rVV10.", "zero_point_term_to_add_eV": {"r²SCAN+rVV10": 0.02}}, {"quantity": "reaction energy", "definition": "The energy of the path's end less that of the reactants apart. It's negative where the step releases energy. The product is the minimum in which this path ends, and may not be the lowest.", "eV": {"r²SCAN+rVV10": 1.41, "HSE06-D3(BJ)": 1.36, "rev-vdW-DF2": 1.32, "RPBE": 1.73}, "agreement": "The slab's 3 methods with dispersion agree on the sign, and span 0.09 eV, or 6% of r²SCAN+rVV10's value. RPBE, without dispersion, has the same sign as r²SCAN+rVV10.", "zero_point_term_to_add_eV": {"r²SCAN+rVV10": 0.13}}], "rate_constants": {"about": "log₁₀ of rates in s⁻¹ over one saddle at one site, by harmonic transition-state theory. Each takes its method's energies, and r²SCAN+rVV10's quantum vibrations of the atoms that the zero-point terms cover, with those under 50 cm⁻¹ raised to that. The spread is that of the methods with dispersion. It isn't the whole error, since tunnelling, other paths, anharmonic motion and the other atoms' entropy are left out. None is given where a barrier is too low for the theory, or from a molecule that the method binds by under 3kT. They haven't been checked against measurements, and aren't rates of growth or etching.", "tables": [{"of": "From the gas over the saddle. It's for a free site and an ideal gas at 1 Torr, and holds while adsorbed molecules mostly desorb again. None is given where they would mostly fill the site.", "rates": [{"celsius": 100, "log10_per_second": {"r²SCAN+rVV10": -18.7, "HSE06-D3(BJ)": -18.9, "rev-vdW-DF2": -17.6, "RPBE": -23.5}, "spread_in_decades": 1.3}, {"celsius": 200, "log10_per_second": {"r²SCAN+rVV10": -14.3, "HSE06-D3(BJ)": -14.5, "rev-vdW-DF2": -13.5, "RPBE": -18.1}, "spread_in_decades": 1.0}, {"celsius": 300, "log10_per_second": {"r²SCAN+rVV10": -11.5, "HSE06-D3(BJ)": -11.6, "rev-vdW-DF2": -10.8, "RPBE": -14.6}, "spread_in_decades": 0.8}, {"celsius": 400, "log10_per_second": {"r²SCAN+rVV10": -9.4, "HSE06-D3(BJ)": -9.5, "rev-vdW-DF2": -8.8, "RPBE": -12.1}, "spread_in_decades": 0.7}]}, {"of": "From the path's start over the saddle. The molecule can desorb instead, so this doesn't rank gases by how readily they react.", "rates": [{"celsius": 100, "log10_per_second": {"r²SCAN+rVV10": -12.1, "HSE06-D3(BJ)": -12.6, "rev-vdW-DF2": -11.0, "RPBE": null}, "spread_in_decades": 1.6}, {"celsius": 200, "log10_per_second": {"r²SCAN+rVV10": -7.5, "HSE06-D3(BJ)": -7.9, "rev-vdW-DF2": -6.6, "RPBE": null}, "spread_in_decades": 1.3}, {"celsius": 300, "log10_per_second": {"r²SCAN+rVV10": null, "HSE06-D3(BJ)": -4.8, "rev-vdW-DF2": null, "RPBE": null}}]}]}, "notes": ["A separate search over sites and conformers found no product of this equation alone that lies more than 0.05 eV below this path's.", "HSE06-D3(BJ)'s exact exchange is on VASP's coarser grid (PRECFOCK = Fast). "], "states": {"about": "All of these are r²SCAN+rVV10's, unless a key names another method. An atom's number is its place in the cell, and a bonded neighbour is any atom within about 1.3 times the sum of the covalent radii, which at a saddle can be a mere contact. Energies count from the surface before the step, with any arriving gas far away. An imaginary wavenumber is from DFT's curvature along a direction that the optimiser's model gave, so its size is roughly a lower limit. Stiff vibrations are the harmonic ones above 1300 cm⁻¹, of the atoms around the reacting bonds alone. A slab's gap and edges are those of the whole thin slab at its k-points, surface states and underside included, so they aren't the material's own. Where a molecule has no bound empty level, its LUMO is a state of its box. The dipole is the whole cell's, and is positive where its positive end is on top. Bader's charges are from VASP's smooth valence density, in basins that critic2 found, and in tests lay up to 0.23 e from those of our DFT code (about 6% of Si's, and 10% of H's). ", "in_order": [{"state": "the surface before the step", "is": "a minimum", "lengths_Å": {"N27–B7": 1.44}, "stiff_vibrations_per_cm": [1346, 1361], "bonded_neighbours_Å": {"B7": "N32 1.44, N33 1.44, N27 1.44", "N27": "B1 1.44, B2 1.44, B7 1.44"}, "bader_charges_e": {"B7": 2.26, "N27": -2.26}, "gap_eV": {"r²SCAN+rVV10": 5.59, "HSE06-D3(BJ)": 6.08}, "band_edges_from_the_vacuum_eV": {"r²SCAN+rVV10": {"highest_filled": -6.42, "lowest_empty": -0.83}, "HSE06-D3(BJ)": {"highest_filled": -7.01, "lowest_empty": -0.93}}, "dipole_e_Å": 0.0}, {"state": "the arriving gas", "is": "a molecule of H₂S", "lengths_Å": {"H52–S51": 1.34}, "stiff_vibrations_per_cm": [2692, 2705], "bonded_neighbours_Å": {"S51": "H52 1.34, H53 1.34", "H52": "S51 1.34"}, "bader_charges_e": {"S51": 0.12, "H52": -0.06}, "homo_lumo_gap_eV": {"r²SCAN+rVV10": 6.15, "HSE06-D3(BJ)": 6.45}}, {"state": "the path's start", "is": "a minimum", "energy_eV": -0.16, "lengths_Å": {"H52–N27": 2.72, "S51–B7": 3.69, "H52–S51": 1.34, "N27–B7": 1.45}, "stiff_vibrations_per_cm": [1340, 1363, 2669, 2696], "bonded_neighbours_Å": {"B7": "N33 1.44, N32 1.44, N27 1.45", "N27": "B1 1.45, B2 1.45, B7 1.45", "S51": "H53 1.34, H52 1.34", "H52": "S51 1.34"}, "bader_charges_e": {"B7": 2.26, "N27": -2.26, "S51": 0.11, "H52": -0.05, "sum over the atoms from the gas": 0.0}, "gap_eV": {"r²SCAN+rVV10": 5.43, "HSE06-D3(BJ)": 5.95}, "dipole_e_Å": -0.21}, {"state": "the saddle", "is": "a saddle", "energy_eV": 1.5, "lengths_Å": {"H52–N27": 1.15, "S51–B7": 2.28, "H52–S51": 1.86, "N27–B7": 1.57}, "angles_deg": {"S51–H52–N27": 135, "B7–N27–H52": 83, "H52–S51–B7": 51, "N27–B7–S51": 91}, "imaginary_wavenumber_per_cm": 444, "stiff_vibrations_per_cm": [1313, 1803, 2667], "bonded_neighbours_Å": {"B7": "N32 1.46, N33 1.47, N27 1.57, S51 2.28", "N27": "H52 1.15, B1 1.49, B2 1.49, B7 1.57", "S51": "H53 1.34, B7 2.28", "H52": "N27 1.15"}, "bader_charges_e": {"B7": 2.17, "N27": -2.12, "S51": -0.44, "H52": 0.46, "sum over the atoms from the gas": -0.07}, "gap_eV": {"r²SCAN+rVV10": 4.48, "HSE06-D3(BJ)": 4.98}, "dipole_e_Å": -0.41}, {"state": "the path's end", "is": "a minimum", "energy_eV": 1.41, "lengths_Å": {"H52–N27": 1.04, "S51–B7": 2.03, "H52–S51": 2.3, "N27–B7": 1.63}, "stiff_vibrations_per_cm": [2658, 3084], "bonded_neighbours_Å": {"B7": "N32 1.50, N33 1.50, N27 1.63, S51 2.03", "N27": "H52 1.04, B1 1.52, B2 1.52, B7 1.63", "S51": "H53 1.34, B7 2.03", "H52": "N27 1.04"}, "bader_charges_e": {"B7": 2.14, "N27": -2.03, "S51": -0.52, "H52": 0.49, "sum over the atoms from the gas": -0.12}, "gap_eV": {"r²SCAN+rVV10": 4.27, "HSE06-D3(BJ)": 4.88}, "dipole_e_Å": -0.33}]}, "structures": {"about": "Positions in Å of the reacting groups and the atoms that hold them, with the vacuum along +z. The slab is periodic in its plane, so two bonded atoms may be printed a cell apart. The minima and saddles are r²SCAN+rVV10's.", "the path's start": "B1 0.00 1.44 6.03; B2 -1.25 3.61 6.04; B7 1.25 3.61 6.01; N27 0.00 2.89 6.03; N32 2.50 2.89 5.99; N33 1.25 5.06 6.01; S51 1.71 2.99 9.62; H52 0.83 2.85 8.62; H53 2.71 2.52 8.86", "the saddle": "B1 0.00 1.44 6.03; B2 -1.28 3.66 6.02; B7 1.33 3.69 6.38; N27 -0.03 2.91 6.31; N32 2.52 2.92 6.00; N33 1.26 5.10 6.01; S51 1.25 3.72 8.66; H52 0.04 2.98 7.46; H53 1.80 2.51 8.86", "the path's end": "B1 0.00 1.44 6.03; B2 -1.29 3.68 6.02; B7 1.36 3.72 6.58; N27 -0.05 2.91 6.42; N32 2.52 2.93 6.05; N33 1.26 5.12 6.06; S51 1.49 3.89 8.59; H52 -0.21 2.84 7.45; H53 1.99 2.68 8.86"}, "run_times": ["search for the step's paths with the learned potential PET-MAD and D3(BJ) (53 atoms): 1,286 s on 16 vCPUs (AMD EPYC).", "first guesses at the step's saddles with the learned potential PET-MAD and D3(BJ) (53 atoms): 89 s on 16 vCPUs (AMD EPYC).", "searches for saddles and their ends with a learned potential, and not DFT, 3 runs (53 atoms): 2 to 42 s each on one shared H100.", "turning groups about their bonds, with no energies: 1 s on 4 vCPUs (Intel Xeon).", "relaxations with a learned potential, and not DFT, 2 runs (53 atoms): 15 to 16 s each on one shared H100.", "checks of the proposed structures with the learned potential PET-MAD and D3(BJ), 2 runs (53 atoms): 14 to 52 s each on 8 vCPUs (AMD EPYC, Intel Xeon).", "r²SCAN+rVV10 relaxation in VASP, with the learned potential PET-MAD choosing the steps, 6 runs (50 to 53 atoms): 132 to 538 s each on 32 vCPUs (AMD EPYC, Intel Xeon).", "r²SCAN+rVV10 single point in VASP, after a rough start in RPBE, 9 runs (50 to 53 atoms): 117 to 466 s each on 32 vCPUs (AMD EPYC, Intel Xeon).", "r²SCAN+rVV10 relaxation of a molecule in VASP, with the learned potential PET-MAD choosing the steps (3 atoms): 68 s on 8 vCPUs (AMD EPYC).", "r²SCAN+rVV10 single point of a molecule in VASP, after a rough start in RPBE (3 atoms): 72 s on 8 vCPUs (AMD EPYC).", "r²SCAN+rVV10 search for saddles and their ends in VASP, with the learned potential PET-MAD choosing the steps (53 atoms): 2,509 s on 32 vCPUs (AMD EPYC).", "search for the lowest product with the learned potential PET-MAD and D3(BJ) (53 atoms): 126 s on 16 vCPUs (AMD EPYC).", "rev-vdW-DF2 single point of a molecule in VASP, after a rough start in RPBE (3 atoms): 44 s on 8 vCPUs (Intel Xeon).", "RPBE single point of a molecule in VASP, after a rough start in RPBE (3 atoms): 30 s on 8 vCPUs (Intel Xeon).", "HSE06-D3(BJ) single point of a molecule in VASP, after a rough start in RPBE (3 atoms): 36 s on 8 vCPUs (Intel Xeon).", "rev-vdW-DF2 single point in VASP, after a rough start in RPBE, 4 runs (50 to 53 atoms): 75 to 126 s each on 16 vCPUs (AMD EPYC, Intel Xeon).", "RPBE single point in VASP, after a rough start in RPBE, 4 runs (50 to 53 atoms): 49 to 64 s each on 16 vCPUs (AMD EPYC, Intel Xeon).", "HSE06-D3(BJ) single point in VASP, after a rough start in RPBE, 4 runs (50 to 53 atoms): 88 to 110 s each on 32 vCPUs (AMD EPYC).", "r²SCAN+rVV10 force constants by finite differences in VASP, 4 runs (50 to 53 atoms): 818 to 1,268 s each on 32 vCPUs (AMD EPYC, Intel Xeon).", "r²SCAN+rVV10 force constants by finite differences in VASP (3 atoms): 723 s on 8 vCPUs (Intel Xeon)."]}